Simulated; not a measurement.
{"formula": "BaPd2Bi2", "space_group": "P2_1/m", "property": "surface energy and work function", "of": {"face": "(0 1 0)", "termination": "BaPd2Bi2, with BaPd2Bi2 at 2.43 Å beneath it as cut"}, "method": {"name": "r²SCAN+rVV10 on a slab", "program": "dft", "known_error": "In our r²SCAN tests, work functions were 0.2 eV too low on average and up to 0.7 (37 faces of 16 crystals), and five elements' mean surface energies within 21% of measurement; compounds' are untested."}, "notes": ["The surface stress is rough: in our test on one face of a metal, it went from 0.8 to 1.9 N/m with the mesh and the thickness.", "The cut breaks 11.2 Ba–Bi (3.64 to 3.78 Å), 11.2 Ba–Pd (3.58 to 3.76 Å), 7.5 Pd–Bi (2.79 Å) and 1.9 Pd–Pd (3.09 Å) bonds per nm², for the two new faces together.", "The slab is bare and stoichiometric. A learned potential (PET-OMat) chose its cut and starting positions, from which r²SCAN+rVV10 relaxed it, with its middle held. A reconstruction may have been missed, and no other thickness was tried.", "The values leave out spin–orbit coupling."], "caution": "The crystal's structure or ground state is in some doubt; see the notes after the results.", "structure": {"cell": {"a": 4.945, "b": 4.861, "c": 10.833, "beta": 91.46}, "sites": [["Ba", "2e", 0.2395, 0.25, 0.2417], ["Pd", "2e", 0.2513, 0.25, 0.6252], ["Pd", "2e", 0.8065, 0.25, 0.0006], ["Bi", "2e", 0.2881, 0.25, 0.8807], ["Bi", "2e", 0.7469, 0.25, 0.5016]], "relaxed_in": "r²SCAN+rVV10", "starting_structure": "a calculated one from the Materials Project", "slab": {"atoms": 30, "thickness_A": 14.6, "surface_cell": {"a": 4.95, "b": 10.83, "gamma": 91.5}}}, "values": {"surface_energy_J_per_m2": 0.83, "work_function_eV": 3.82, "tensile_surface_stress_averaged_over_directions_N_per_m": 1.6, "outer_atoms_move_out_from_slab_middle_A": {"Ba": -0.04, "Pd": {"least": -0.42, "greatest": -0.15}, "Bi": 0.2}}, "ground_state": {"method": "r²SCAN+rVV10", "program": "dft", "energy_above_hull_meV_per_atom": 0, "magnetic_order": "none"}, "notes_on_the_results": {"notes": ["The remaining notes are on the crystal's structure and ground state.", "Only estimates put some other structures of this formula higher, so one may still be lower. They rest partly on a stored DFT result in the DFT code's r²SCAN, shifted by a fit to the scale of the DFT code's r²SCAN+rVV10, and partly on a structure that a learned potential relaxed, and DFT didn't."]}, "run_times": {"this_property": ["The learned potential PET-OMat, first guess at the structure, which DFT may not use (10 atoms): 8 s on 4 vCPUs (Intel Xeon).", "The learned potential PET-OMat, screening and relaxations of candidate slabs, 3 runs (at most 112 atoms): from 27 s (1 face) to 3.5 min (15 faces) on 16 vCPUs (Intel Xeon), summing to 4.6 min.", "r²SCAN+rVV10 relaxation in a fixed cell, 5 runs (cell with vacuum): from 26 s (10 atoms, 64 k-points, 4 steps) to 62 s (30 atoms, 32 k-points, 5 steps) on 16 vCPUs (AMD EPYC), summing to 4.0 min.", "r²SCAN+rVV10 single point, 9 runs: from 22 s (10 atoms, 792 k-points) to 65 s (30 atoms, 60 k-points, cell with vacuum) on 16 vCPUs (AMD EPYC), summing to 6.3 min.", "Together these used 4.0 vCPU-hours.", "These runs were for 5 cuts of its faces together."]}}